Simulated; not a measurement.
{"material": "Fd-3m YNi₂(110) on I4/mmm TiGa₃(101)", "family": "joints between two conductors", "design": {"substrate": "TiGa3", "film": "YNi2", "fit": 1}, "method": "One abrupt interface between two stoichiometric slabs in vacuum, at 0 K, with the film strained to the substrate. Indices are on the axes of each space group's standard setting. Each crystal was relaxed beforehand in r²SCAN+rVV10 in VASP. The learned potential PET-MAD ranked its faces and endings, and with D3 chose the arrangement, and but for magnetic metals and some other magnets set the film's thinning and inner displacements and each slab's far face, which DFT holds as they are. r²SCAN+rVV10 in our DFT code (PAW, 480 eV, dipole correction) relaxed up to 6 Å on each side of the interface, and the same atoms of each slab alone, for up to three pairs of endings. The values are those of the pair with the highest work of separation less the cost of its two cuts, which is the potential's less what the bare slabs gain in DFT.", "check_against_measurements": {"summary": "The works were compared with published values for 30 pairs. The 6 pairs of solid elements, whose values rest on estimated surface energies, were 0.27 J/m² off (root mean square), but the 24 of a metal on a carbide, nitride or boride, mostly measured as liquid drops and then raised by 28% (the median by which the solid metals' calculated surface energies exceed their liquids' measured surface tensions), were 1.3 J/m² too high on average, and their differences hardly beat predicting none (1.15 against 1.26 J/m²). The work functions of 41 faces, nearly all of elements, were 0.31 eV off, and 0.11 eV too low on average. Works between other compounds, and the distance, are unchecked. About a fifth of the library was added after this comparison: most of its magnets, ordered alloys and semimetals, every crystal of over 24 atoms, and those with Pr, Nd or a noble gas.", "properties": {"work of separation": {"bar": "missed, with an error in a change of 1.18 J/m², against a bar of 0.45 and 1.44 for predicting no change", "least_change_taken_as_resolved": "1.45 J/m²"}, "contact potential": {"bar": "missed, with an error in a change of 0.41 eV, against a bar of 0.30 and 0.82 for predicting no change", "least_change_taken_as_resolved": "0.45 eV"}}}, "warnings": ["Nothing tests how far the two crystals would react in time, or whether this interface could be grown. Other faces, endings or oxygen contents can give very different values."], "substrate": {"formula": "TiGa3", "space_group": "I4/mmm", "lattice_lengths_A": [3.751, 3.751, 8.709], "face": "(101)", "cells_in_the_ending": 1, "outer_planes_before_relaxing": "Ga, Ti at 0.9 Å, Ga at 1.7 Å, Ga at 2.6 Å", "on_the_relaxed_bare_face": "each element's outermost atom lies at a depth of 0.0 Å for Ga and 0.9 Å for Ti", "bare_work_function_eV": 4.49}, "film": {"formula": "YNi2", "space_group": "Fd-3m", "lattice_lengths_A": [7.101, 7.101, 7.101], "face": "(110)", "cells_in_the_ending": 1, "outer_planes_before_relaxing": "Ni₂, Y₂Ni₂ at 1.3 Å, Ni₂ at 2.5 Å", "on_the_relaxed_bare_face": "each element's outermost atom lies at a depth of 0.0 Å for Ni and 0.7 Å for Y", "note": "The lattice lengths are the unstrained crystal's, and the bare levels the strained film's.", "bare_work_function_eV": 4.06}, "fit": "2 cells of YNi₂(110) on 4 of TiGa₃(101), with [1-10] along [11-1], in 71.1 Å² and 124 atoms; the film is strained by +2.1% and −2.3% in the plane and +0.5% along its normal", "values": {"work_of_separation_J_per_m2": 3.65, "shortest_distance_across_A": 2.31, "contact_potential_eV": -0.43}, "standard_errors": {}, "definitions": {"work_of_separation_J_per_m2": "The energy to part the interface into two relaxed slabs, with the film still strained.", "shortest_distance_across_A": "The shortest distance between an atom of the substrate and one of the film.", "contact_potential_eV": "The film's work function less the substrate's, on the bare faces that join."}, "search": ["the learned potential PET-MAD, with D3's dispersion, relaxed 64 placings of 6 pairs of endings, and has a work of separation of 3.79 J/m² for this one", "TiGa₃ ends, before relaxing and in one cell of its face, in Ga, Ti at 0.9 Å, Ga at 1.7 Å, Ga at 2.6 Å", "YNi₂ ends, before relaxing and in one cell of its face, in Ni₂, Y₂Ni₂ at 1.3 Å, Ni₂ at 2.5 Å"], "other_endings": ["in the same DFT with TiGa₃ ending in Ga, Ga at 0.9 Å, Ti at 1.7 Å, Ga at 2.6 Å, which ranks 0.35 J/m² behind: contact potential −0.35 eV and work of separation 3.30 J/m², with a bare work function of 4.40 eV for TiGa₃ and Ni–Ga nearest across (its joined cell's furthest atom, of Ga, moved 0.84 Å)", "in the same DFT with YNi₂ ending in Ni, Y₂Ni₂ at 1.3 Å, Ni₂ at 2.5 Å (the cut goes through a plane of Ni₂, and leaves it partly filled, with Ni), which ranks 0.51 J/m² behind: contact potential −0.73 eV and work of separation 3.10 J/m², with a bare work function of 3.77 eV for YNi₂ and Ni–Ga nearest across (its joined cell's furthest atom, of Ga, moved 0.96 Å)"], "bonding": "shortest distance across 2.31 Å (Ni–Ti, the film's atom first); contacts within 1.17 times their covalent radii and 0.7 Å of both atoms' shortest: Ni–Ti 8.4 per nm² at 2.31–3.17 Å, Ni–Ga 16.9 per nm² at 2.32–2.72 Å, Y–Ga 7.0 per nm² at 2.82–2.96 Å, Y–Ti 1.4 per nm² at 3.34 Å", "structure": {"cell_A": [[-1.875, 4.741, 0.0], [-13.128, -4.741, 0.0], [0.0, 0.0, 38.4]], "symbols": "Ga Ga Ti Ga Ga Ga Ti Ga Ga Ga Ti Ga Ga Ga Ti Ga Ga Ga Ti Ga Ga Ga Ti Ga Ga Ga Ti Ga Ga Ga Ti Ga Ga Ga Ti Ga Ga Ga Ti Ga Ga Ga Ti Ga Ga Ga Ti Ga Ga Ga Ti Ga Ga Ga Ti Ga Ga Ga Ti Ga Ga Ga Ti Ga Y Y Ni Ni Ni Ni Y Y Ni Ni Ni Ni Y Y Ni Ni Ni Ni Y Y Ni Ni Ni Ni Y Y Ni Ni Ni Ni Y Y Ni Ni Ni Ni Y Y Ni Ni Ni Ni Y Y Ni Ni Ni Ni Y Y Ni Ni Ni Ni Y Y Ni Ni Ni Ni", "substrate_atoms": 64, "positions_from_the_learned_potential_A": [[-7.5, -1.06, 6.68], [-7.5, 2.08, 7.32], [-9.38, 0.25, 8.21], [-7.5, -1.75, 9.19], [-7.5, 1.0, 9.97], [-5.63, -0.97, 10.84], [-9.38, 1.77, 11.69], [-7.5, -0.23, 12.55], [-7.5, 2.52, 13.41], [-9.39, 0.53, 14.24], [-7.48, -1.47, 15.11], [-7.49, 1.25, 15.95], [-5.59, -0.81, 16.91], [-9.41, 1.96, 17.61], [-11.22, 0.06, 18.48], [-7.9, 2.54, 19.51], [-3.75, -1.06, 6.68], [-3.75, 2.08, 7.32], [-5.63, 0.25, 8.21], [-5.63, 2.99, 9.19], [-3.75, 1.0, 9.97], [-3.75, 3.77, 10.84], [-5.63, 1.77, 11.69], [-3.75, -0.23, 12.55], [-3.75, 2.52, 13.41], [-5.6, 0.52, 14.29], [-5.61, 3.27, 15.15], [-3.75, 1.3, 16.04], [-3.69, 4.07, 16.85], [-5.76, 1.91, 17.86], [-7.55, -0.06, 18.52], [-3.87, 2.84, 19.17], [-1.87, 3.68, 6.68], [-13.13, -2.67, 7.32], [-1.88, 0.25, 8.21], [-1.88, 2.99, 9.19], [-13.13, -3.75, 9.97], [-13.13, -0.97, 10.84], [-1.88, 1.77, 11.69], [-1.88, 4.52, 12.55], [-13.13, -2.23, 13.41], [-1.89, 0.53, 14.26], [-1.87, 3.26, 15.14], [-13.13, -3.5, 15.99], [-13.16, -0.76, 16.89], [-1.79, 2.01, 17.77], [-3.68, 0.04, 18.54], [-13.02, -1.81, 19.48], [-11.25, -1.06, 6.68], [-9.38, -2.67, 7.32], [-13.13, 0.25, 8.21], [-11.25, -1.75, 9.19], [-11.25, 1.0, 9.97], [-9.38, -0.97, 10.84], [-11.25, -2.97, 11.69], [-11.25, -0.23, 12.55], [-9.38, -2.23, 13.41], [-13.14, 0.51, 14.26], [-11.28, -1.48, 15.11], [-11.3, 1.27, 15.95], [-9.39, -0.71, 16.75], [-11.34, -2.79, 17.73], [-13.1, -4.67, 18.76], [-9.48, -1.96, 19.15], [-8.21, -2.84, 31.72], [-11.15, -1.24, 31.72], [-7.33, 1.52, 31.35], [-6.4, -0.85, 31.31], [-8.6, -0.3, 30.44], [-4.19, -1.41, 30.44], [-6.04, 0.65, 29.05], [-6.74, -2.36, 29.05], [-9.68, -2.04, 29.18], [-10.61, 0.33, 29.19], [-4.26, -1.44, 27.86], [-8.53, -0.27, 27.86], [-8.4, -2.92, 26.61], [-4.39, 1.21, 26.61], [-7.33, 1.51, 26.61], [-6.39, -0.86, 26.61], [-8.52, -0.27, 25.4], [-4.27, -1.44, 25.39], [-6.04, 0.64, 24.11], [-6.72, -2.35, 24.11], [-9.68, -2.06, 24.11], [-10.62, 0.32, 24.1], [-4.27, -1.44, 22.91], [-8.49, -0.29, 22.97], [-8.27, -2.93, 21.52], [-11.06, -1.2, 21.55], [-7.33, 1.49, 21.65], [-6.4, -0.87, 21.56], [-8.61, -0.26, 20.58], [-4.11, -1.38, 20.51], [-1.64, -0.47, 31.72], [-4.58, 1.13, 31.72], [-13.9, -0.85, 31.35], [-12.96, -3.23, 31.31], [-2.04, 2.07, 30.44], [-10.75, -3.78, 30.44], [-12.61, -1.72, 29.05], [-0.18, 0.01, 29.05], [-3.11, 0.33, 29.18], [-4.05, 2.7, 29.19], [-10.82, -3.81, 27.86], [-1.97, 2.1, 27.86], [-1.83, -0.55, 26.61], [-10.96, -1.16, 26.61], [-13.89, -0.86, 26.61], [-12.96, -3.23, 26.61], [-1.94, 2.12, 25.35], [-10.86, -3.82, 25.35], [-12.63, -1.73, 24.09], [-0.16, 0.04, 24.1], [-3.12, 0.36, 24.1], [-4.05, 2.72, 24.1], [-10.86, -3.81, 22.81], [-1.98, 2.14, 22.82], [-1.73, -0.43, 21.55], [-4.56, 1.16, 21.46], [-13.95, -0.81, 21.51], [-12.98, -3.21, 21.53], [-1.96, 2.05, 20.24], [-10.91, -3.81, 20.23]], "relaxed_positions_A": [[-7.5, -1.06, 6.68], [-7.5, 2.08, 7.32], [-9.38, 0.25, 8.21], [-7.5, -1.75, 9.19], [-7.5, 1.0, 9.97], [-5.63, -0.97, 10.84], [-9.38, 1.77, 11.69], [-7.5, -0.23, 12.55], [-7.5, 2.52, 13.41], [-9.37, 0.53, 14.25], [-7.48, -1.47, 15.12], [-7.48, 1.24, 15.96], [-5.59, -0.81, 16.94], [-9.41, 1.96, 17.61], [-11.21, 0.07, 18.52], [-7.96, 2.46, 19.57], [-3.75, -1.06, 6.68], [-3.75, 2.08, 7.32], [-5.63, 0.25, 8.21], [-5.63, 2.99, 9.19], [-3.75, 1.0, 9.97], [-3.75, 3.77, 10.84], [-5.63, 1.77, 11.69], [-3.75, -0.23, 12.55], [-3.75, 2.52, 13.41], [-5.61, 0.52, 14.3], [-5.62, 3.27, 15.16], [-3.75, 1.29, 16.05], [-3.69, 4.05, 16.85], [-5.78, 1.9, 17.91], [-7.53, -0.09, 18.58], [-3.88, 2.84, 19.17], [-1.87, 3.68, 6.68], [-13.13, -2.67, 7.32], [-1.88, 0.25, 8.21], [-1.88, 2.99, 9.19], [-13.13, -3.75, 9.97], [-13.13, -0.97, 10.84], [-1.88, 1.77, 11.69], [-1.88, 4.52, 12.55], [-13.13, -2.23, 13.41], [-1.89, 0.53, 14.27], [-1.86, 3.25, 15.14], [-13.13, -3.5, 15.98], [-13.15, -0.78, 16.91], [-1.77, 2.0, 17.78], [-3.65, 0.08, 18.58], [-13.01, -1.85, 19.5], [-11.25, -1.06, 6.68], [-9.38, -2.67, 7.32], [-13.13, 0.25, 8.21], [-11.25, -1.75, 9.19], [-11.25, 1.0, 9.97], [-9.38, -0.97, 10.84], [-11.25, -2.97, 11.69], [-11.25, -0.23, 12.55], [-9.38, -2.23, 13.41], [-13.14, 0.52, 14.26], [-11.28, -1.48, 15.13], [-11.29, 1.25, 15.96], [-9.38, -0.74, 16.79], [-11.33, -2.81, 17.74], [-13.08, -4.71, 18.78], [-9.48, -1.95, 19.19], [-8.22, -2.83, 31.75], [-11.16, -1.23, 31.76], [-7.35, 1.53, 31.38], [-6.41, -0.84, 31.35], [-8.62, -0.29, 30.47], [-4.2, -1.4, 30.47], [-6.06, 0.66, 29.09], [-6.76, -2.35, 29.08], [-9.69, -2.03, 29.22], [-10.63, 0.34, 29.23], [-4.27, -1.43, 27.89], [-8.54, -0.26, 27.9], [-8.41, -2.9, 26.64], [-4.41, 1.22, 26.64], [-7.34, 1.53, 26.64], [-6.41, -0.84, 26.64], [-8.54, -0.27, 25.42], [-4.28, -1.42, 25.4], [-6.03, 0.65, 24.13], [-6.72, -2.35, 24.15], [-9.7, -2.05, 24.13], [-10.64, 0.33, 24.12], [-4.28, -1.43, 22.93], [-8.49, -0.29, 23.0], [-8.31, -2.91, 21.58], [-11.07, -1.18, 21.56], [-7.34, 1.51, 21.71], [-6.42, -0.87, 21.6], [-8.63, -0.21, 20.61], [-4.15, -1.37, 20.47], [-1.66, -0.46, 31.75], [-4.6, 1.14, 31.76], [-13.91, -0.84, 31.38], [-12.97, -3.21, 31.35], [-2.05, 2.08, 30.47], [-10.77, -3.77, 30.47], [-12.62, -1.71, 29.09], [-0.19, 0.02, 29.08], [-3.13, 0.34, 29.22], [-4.06, 2.71, 29.23], [-10.84, -3.8, 27.89], [-1.98, 2.11, 27.9], [-1.85, -0.53, 26.64], [-10.97, -1.15, 26.64], [-13.91, -0.84, 26.64], [-12.97, -3.21, 26.64], [-1.96, 2.13, 25.38], [-10.86, -3.82, 25.37], [-12.65, -1.73, 24.11], [-0.19, 0.03, 24.12], [-3.12, 0.37, 24.11], [-4.06, 2.72, 24.12], [-10.88, -3.81, 22.84], [-1.99, 2.15, 22.84], [-1.76, -0.42, 21.56], [-4.59, 1.18, 21.45], [-13.96, -0.8, 21.52], [-13.0, -3.2, 21.57], [-1.98, 2.06, 20.26], [-10.91, -3.79, 20.24]], "largest_force_eV_per_A": 0.024}, "run_times": ["structure search with the learned potential PET-MAD and D3 (124 atoms): 490 s on 16 vCPUs (AMD EPYC).", "r²SCAN+rVV10 relaxation of a slab in our DFT code, 7 runs (60 to 124 atoms): 58 to 543 s each on 16 vCPUs (AMD EPYC, Intel Xeon).", "r²SCAN+rVV10 single point of a slab in our DFT code, 7 runs (60 to 124 atoms): 32 to 261 s each on 16 vCPUs (AMD EPYC, Intel Xeon)."]}